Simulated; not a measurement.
{"formula": "Sc8Ru2Zn", "space_group": "Imm2", "property": "electric field gradients and quadrupole couplings", "method": {"name": "r²SCAN", "program": "dft", "known_error": "In our tests on 74 crystals, 83 quadrupole couplings of various elements lay typically 10% from the measured ones, and within 25% four times in five, though small ones can be far off."}, "notes": ["The gradients are for atoms at rest. Vzz is the tensor's principal value of largest size. A coupling is the size of eQVzz/h, for the isotope's tabulated quadrupole moment Q (Stone, IAEA, INDC(NDS)-0833, 2021). A site's number counts its element's sites in the structure's order."], "caution": "Some of these results are doubtful; see the notes after them.", "structure": {"cell": {"a": 4.845, "b": 14.58, "c": 6.39}, "sites": [["Sc", "2a", 0, 0, 0], ["Sc", "2b", 0, 0.5, 0.2153], ["Sc", "4d", 0, 0.162, 0.6234], ["Sc", "4d", 0, 0.2095, 0.0902], ["Sc", "4d", 0, 0.3879, 0.7694], ["Ru", "4d", 0, 0.3289, 0.394], ["Zn", "2a", 0, 0, 0.4169]], "relaxed_in": "r²SCAN", "starting_structure": "a calculated one from the Alexandria database"}, "values": {"sites": {"Sc1": {"Vzz_1e21_V_per_m2": 1.47, "asymmetry": 0.75, "Vzz_axis": "along a", "isotope": "45Sc", "quadrupole_coupling_size_MHz": 7.84, "highest_NQR_line_MHz": 1.58}, "Sc2": {"Vzz_1e21_V_per_m2": -3.56, "asymmetry": 0.05, "Vzz_axis": "along b", "isotope": "45Sc", "quadrupole_coupling_size_MHz": 18.9, "highest_NQR_line_MHz": 4.06}, "Sc3": {"Vzz_1e21_V_per_m2": -2.02, "asymmetry": 0.13, "Vzz_axis": "towards a neighbouring Ru", "isotope": "45Sc", "quadrupole_coupling_size_MHz": 10.8, "highest_NQR_line_MHz": 2.3}, "Sc4": {"Vzz_1e21_V_per_m2": 3.69, "asymmetry": 0.07, "Vzz_axis": "at 73° to its shortest bond (to Ru)", "isotope": "45Sc", "quadrupole_coupling_size_MHz": 19.7, "highest_NQR_line_MHz": 4.21}, "Sc5": {"Vzz_1e21_V_per_m2": -1.51, "asymmetry": 0.92, "Vzz_axis": "at 14° to its shortest bond (to Ru)", "isotope": "45Sc", "quadrupole_coupling_size_MHz": 8.03, "highest_NQR_line_MHz": 1.56}, "Ru": {"Vzz_1e21_V_per_m2": 9.51, "asymmetry": 0.56, "isotope": "101Ru", "quadrupole_coupling_size_MHz": 106, "highest_NQR_line_MHz": 30.1}, "Zn": {"Vzz_1e21_V_per_m2": -2.92, "asymmetry": 0.34, "isotope": "67Zn", "quadrupole_coupling_size_MHz": 8.61, "highest_NQR_line_MHz": 2.53}}}, "ground_state": {"method": "r²SCAN", "program": "dft", "energy_above_hull_meV_per_atom": 22, "magnetic_order": "none"}, "notes_on_the_results": {"notes": ["At Ru and Zn, a coarser mesh of k-points may change the gradient by up to a quarter, or by 0.04 × 10²¹ V/m² where it is small.", "Where the asymmetry is near 1, Vzz's sign and axis say little."]}, "run_times": {"this_property": ["r²SCAN single point with electric field gradients, 2 runs (11 atoms): 18 s (432 k-points) and 33 s (1,024 k-points) on 16 vCPUs (AMD EPYC)."]}}